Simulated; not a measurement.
{"formula": "Rb2CoNpO6", "space_group": "I4/mmm", "property": "relaxed structure and formation energy", "method": {"name": "r²SCAN+U (U = 2.3 eV on Co)", "program": "dft", "known_error": "On oxides and halides with a U in our tests, it missed measured formation enthalpies by 0.03 eV per atom and volumes by 1% on average."}, "notes": ["A learned potential took the relaxation's first steps, and DFT finished it. No distortion of lower symmetry was looked for, except any that an order of spins or orbitals brings, so the crystal may be unstable against one.", "The values with spin–orbit coupling rest on a further run, with no atom moved and the spins started along c. All the others leave it out. With Pa to Cm we haven't tested the coupling's effect on the formation energy against measurement, and it can differ much between functionals and between programs.", "The hull is built from a list of measured and predicted phases of these elements, in the same method. Most of those were relaxed by a learned potential and then loosely by DFT, which in a few left the potential's cell as it was.", "The energies of the metals with a U, and of O₂, F₂ and Cl₂, each have a shift that is fitted to measured formation enthalpies.", "A label such as O1 counts that element's sites, in the structure's order.", "The formation energy is relative to bcc Rb, Co's fitted energy, α-Np and O₂'s fitted energy.", "Our list of phases has no other structure of this formula, so none was compared.", "Neptunium has no stable isotope, so this crystal is radioactive.", "Its gap is called direct or indirect in the zone of the magnetic cell, which is twice as large as the crystal's primitive cell and folds its bands.", "In our tests on oxides, the gap in r²SCAN with a U missed measured ones by 0.5 eV on average, and was about as often too wide as too narrow.", "r²SCAN+U can choose the wrong magnetic order, or give one to a crystal that really has none."], "caution": "Some of these results are doubtful; see the notes after them.", "values": {"formation_energy_eV_per_atom": -2.152, "energy_above_hull_meV_per_atom": 108, "band_gap_eV": 0.7, "gap_is_direct": true, "least_direct_gap_eV": 0.7, "density_g_per_cm3": 6.01, "volume_Å3_per_atom": 15.56, "magnetic_order": "antiferromagnetic", "kind_of_order_is_decided_in_this_method": true, "net_moment_μB_per_formula_unit": 0.0, "formation_energy_with_spin_orbit_eV_per_atom": -2.187, "band_gap_with_spin_orbit_eV": 0.61, "dimensions_of_bonding": 3, "is_polar": false, "nearest_neighbours_Å": {"Co–O": 1.84, "Np–O": 1.85, "Rb–O": 2.86}, "neighbours": {"Rb": "12 O (4 at 2.86 and 8 at 3.19 Å) [distorted RbO₁₂ cuboctahedron]", "Co": "4 O at 1.84 Å [CoO₄ square]", "Np": "6 O (2 at 1.85 and 4 at 2.10 Å, the nearest two 180° apart) [NpO₆ octahedron, uneven bonds]", "O1": "1 Np at 1.85 Å and 4 Rb at 2.86 Å", "O2": "1 Co at 1.84 Å, 1 Np at 2.10 Å and 4 Rb at 3.19 Å"}, "shortest_distances_of_other_pairs_Å": {"Rb–Co": 3.75, "Rb–Np": 3.75, "Rb–Rb": 3.94, "Co–Np": 3.94}, "lowest_mixture_of_other_formulas": [{"formula": "Rb2NpO4", "space_group": "I4/mmm", "share_of_atoms": 0.7, "formation_energy_eV_per_atom": -2.792, "structure_is_from": "the Materials Project"}, {"formula": "Co3O4", "space_group": "Fd-3m", "share_of_atoms": 0.233, "formation_energy_eV_per_atom": -1.309, "structure_is_from": "the Materials Project"}, {"formula": "O2", "share_of_atoms": 0.067}], "energy_above_that_mixture_meV_per_atom": 108}, "structure": {"cell": {"a": 5.569, "c": 10.035}, "sites": [["Rb", "4d", 0, 0.5, 0.25], ["Co", "2a", 0, 0, 0], ["Np", "2b", 0, 0, 0.5], ["O", "4e", 0, 0, 0.3152], ["O", "8h", 0.2331, 0.2331, 0]], "relaxed_in": "r²SCAN+U (U = 2.3 eV on Co)", "before_relaxation": {"source": "a calculated one from the Alexandria database", "space_group": "I4/mmm", "cell": {"a": 5.584, "c": 10.568}, "sites": [["Rb", "4d", 0, 0.5, 0.25], ["Co", "2a", 0, 0, 0], ["Np", "2b", 0, 0, 0.5], ["O", "4e", 0, 0, 0.3209], ["O", "8h", 0.2333, 0.2333, 0]]}}, "notes_on_the_results": {"notes": ["Through its 4 O, Co shares corners with 4 Np. Through its 6 O, Np shares corners with 4 Co. That count leaves out Rb.", "Occupations of the d shells' natural orbitals, out of 1 for each spin, with U = 2.3 eV on Co: Co, majority 0.99 × 3, 0.97, 0.57 and minority 0.97, 0.96, 0.36, 0.15 × 2.", "The electrons with a U may settle in several states, and this is the lowest that a search found in this cell.", "Spin–orbit coupling changes the gap by at most a third, and on average narrows the direct gaps by under a third of the least one, so the bands are taken not to be inverted by it."]}, "run_times": {"relaxation_and_ground_state": ["The learned potential PET-OMat, first guess at the structure, which DFT may not use (10 atoms): 11 s on 4 vCPUs (AMD EPYC).", "r²SCAN+U single point, 16 runs: from 10 s (10 atoms, 75 k-points, spin-polarised, light settings) to 82 s (20 atoms, 64 k-points, spin-polarised, light settings) on 4 vCPUs (Intel Xeon), summing to 8.4 min.", "r²SCAN+U single point, 6 runs (spin-polarised): from 28 s (20 atoms, 64 k-points, light settings) to 53 s (20 atoms, 128 k-points) on 16 vCPUs (Intel Xeon), summing to 3.6 min.", "r²SCAN+U search for the lowest filling of the orbitals, 3 runs (spin-polarised, light settings): from 15 s (20 atoms, 8 k-points) to 2.2 min (10 atoms, 16 k-points) on 4 vCPUs (Intel Xeon), summing to 3.2 min.", "r²SCAN+U relaxation (10 atoms, 147 k-points, spin-polarised, 6 steps): 49 s on 16 vCPUs (Intel Xeon).", "r²SCAN+U single point with band energies, 3 runs (20 atoms, spin-polarised): from 18 s (48 k-points, bands at 10 k-points) to 62 s (128 k-points, bands at 102 k-points) on 16 vCPUs (Intel Xeon), summing to 2.0 min.", "r²SCAN+U+SOC single point with band energies, 2 runs (20 atoms, 48 k-points): 2.5 min (bands at 10 k-points) and 9.1 min (with a search for the band edges over many further k-points) on 16 vCPUs (Intel Xeon).", "Together these used 5.6 vCPU-hours."]}}